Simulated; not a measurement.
{"formula": "C4H6FeO6", "space_group": "P2_12_12_1", "property": "Bader charges", "method": {"name": "r²SCAN+U+rVV10 (U = 2.5 eV on Fe), with Bader's analysis of the density", "program": "our DFT code", "known_error": "In our tests on over 100 crystals, our DFT code's and VASP's mean charges of an element differed by 0.01 e in the median, and by about 0.3 e at most, in perchlorates, where our DFT code's match a calculation with all the electrons."}, "notes": ["Sites are numbered by element in the order of the structure's list, and are given only where an element's atoms differ by 0.05 e or more.", "A Bader charge is not an oxidation state: in a salt it's usually smaller, and in an alloy it also counts how the atoms share the space.", "Our own script averages the atoms' charges, and gives any maximum of the density on a bond between two like atoms of a non-metal or metalloid to those atoms.", "The remaining notes are on the crystal's structure and ground state.", "In our tests on oxides, the gap in r²SCAN with a U missed measured ones by 0.5 eV on average, and was about as often too wide as too narrow.", "r²SCAN+U+rVV10 can choose the wrong magnetic order, or give one to a crystal that really has none."], "caution": "The crystal's structure or ground state is in some doubt; see the notes after the results.", "structure": {"cell": {"a": 7.857, "b": 8.96, "c": 8.769}, "sites": [["Fe", "4a", 0.0988, 0.0741, 0.3878], ["H", "4a", -0.0044, 0.3394, 0.5328], ["H", "4a", 0.0304, 0.36, 0.3578], ["H", "4a", 0.0965, 0.213, 0.769], ["H", "4a", 0.1309, 0.2425, 0.9653], ["H", "4a", 0.1486, 0.4967, 0.7351], ["H", "4a", 0.2325, 0.5855, 0.9572], ["C", "4a", 0.0895, 0.4446, 0.8351], ["C", "4a", 0.1017, 0.9446, 0.693], ["C", "4a", 0.1525, 0.7228, 0.3189], ["C", "4a", 0.1585, 0.2865, 0.8515], ["O", "4a", 0.077, 0.3147, 0.451], ["O", "4a", 0.0783, 0.8466, 0.3265], ["O", "4a", 0.0783, 0.604, 0.279], ["O", "4a", 0.1241, 0.5313, 0.9666], ["O", "4a", 0.1507, 0.885, 0.8172], ["O", "4a", 0.1996, 0.0044, 0.5988]], "relaxed_in": "r²SCAN+U+rVV10 (U = 2.5 eV on Fe)", "starting_structure": "a measured one from the Crystallography Open Database"}, "values": {"mean_charges_e": {"Fe": 1.55, "H": 0.36, "C": 0.98, "O": -1.27}, "charges_of_unlike_sites_e": {"H1": 0.64, "H2": 0.64, "H3": 0.06, "H4": 0.09, "H5": 0.07, "H6": 0.65, "C1": 0.52, "C2": 1.71, "C3": 1.72, "C4": -0.02, "O1": -1.26, "O2": -1.3, "O3": -1.29, "O4": -1.22, "O5": -1.29, "O6": -1.27}, "mean_basin_volumes_Å3": {"Fe": 9.9, "H": 3.9, "C": 6.2, "O": 15.4}}, "ground_state": {"method": "r²SCAN+U+rVV10", "program": "our DFT code", "energy_above_hull_meV_per_atom": 116, "magnetic_order": "antiferromagnetic", "kind_of_order_is_decided_in_this_method": false}, "notes_on_the_results": {"notes": ["The basins leave out 3% of the cell, where the density is under 0.001 electrons per bohr³.", "The remaining notes are on the crystal's structure and ground state.", "The magnetic order is undecided, since the lowest states are too close to rank with confidence.", "The gap depends on the order: in r²SCAN+U+rVV10 and on the same k-points, another state, with a net moment of 4.0 μB per formula unit, has a gap that is 0.10 eV narrower."]}, "run_times": {"this_property": ["Our DFT code, r²SCAN+U+rVV10 single point with Bader charges (68 atoms, 72 k-points, spin-polarised): 3.0 min on 16 vCPUs (AMD EPYC)."]}}